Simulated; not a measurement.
{"formula": "Sr2ZnO3", "space_group": "Pnma", "property": "point defect", "of": {"defect": "interstitial H"}, "method": {"name": "DD-RSH-CAM supercell at one k-point, with the atoms held where r²SCAN left them after a search in PBEsol, and corrected for its size", "program": "VASP 6.6.1, with our DFT code for the band gap and the permittivities, and pydefect 0.10.1 for the correction", "known_error": "Hydrogen's levels were 0.13 eV from measured ones on average in eight semiconductors, though in wide gaps it came out deep where a shallow state is also seen."}, "notes": ["Charges from +1 to −1 were calculated, in a supercell of 96 atoms whose images lie 10.0 Å apart. There, at one mean-value k-point, away from Γ, VASP relaxed eleven defect structures with PBEsol, and then, with r²SCAN, the best at each charge that the defect held. A relaxation stops, often at its first step in the second functional, once it is predicted to gain under 4 meV more in the first or 8 meV in the second, and that gain is counted. One that runs out of steps may have up to 50 meV left. The size correction (after Kumagai and Oba) uses a static permittivity of 12.6 to 13.7 by axis.", "VASP then ran DD-RSH-CAM on four of the defect's structures and on the perfect cell, with the atoms held. Those are the states that were stable in r²SCAN or might become so, and the hybrid hasn't tested any other charge. The valence-band top is the perfect cell's highest level, moved by r²SCAN's step from its k-point to the true top, and the gap of 5.8 eV is DD-RSH-CAM's by our DFT code. DD-RSH-CAM's share of exact exchange falls from 100% at short range to 26% at long range, which is the inverse of the crystal's electronic permittivity, and is half way between at 0.3 Å.", "Only its likeliest places were calculated, so a lower one may have been missed. Only the nearest neighbours are listed, so longer bonds may be left out.", "In our tests on nine oxides of Zn, Cd or main-group metals, DD-RSH-CAM's gap was always wider than the measured one, by 0.7 eV on average. So this gap may be too wide, and levels may lie nearer one edge or both than is given.", "The remaining notes are on the crystal's structure and ground state.", "The gap in r²SCAN is typically 20 to 30% too narrow, by our tests."], "structure": {"cell": {"a": 7.222, "b": 3.485, "c": 13.917}, "sites": [["Sr", "4c", 0.0912, 0.25, 0.2175], ["Sr", "4c", 0.2196, 0.25, 0.9514], ["Zn", "4c", 0.1121, 0.25, 0.6248], ["O", "4c", 0.0197, 0.25, 0.4], ["O", "4c", 0.1655, 0.25, 0.7667], ["O", "4c", 0.363, 0.25, 0.5711]], "relaxed_in": "r²SCAN", "starting_structure": "a guess, made by putting other elements into another crystal's structure, and relaxing or resizing it with learned potentials"}, "values": {"host_band_gap_eV": 5.78, "stable_charges": [1, -1], "transition_levels": [{"charges": "+1/-1", "above_valence_band_eV": 4.51, "below_conduction_band_eV": 1.27}]}, "ground_state": {"method": "r²SCAN", "program": "our DFT code", "energy_above_hull_meV_per_atom": 6, "magnetic_order": "none"}, "notes_on_the_results": {"notes": ["As the Fermi level rises through the gap, the defect's charge goes from +1 to −1. (+1/−1) lies 4.51 eV above the valence-band top and 1.27 eV below the conduction-band bottom. It takes more than one electron at once (negative U), and there the charge 0 lies 0.71 eV higher.", "Counting from the valence-band top, the study from r²SCAN's energies, in HSE06's gap of 4.3 eV, has (+1/−1) at 3.37 eV. That puts (+1/−1) 0.93 eV below HSE06's conduction-band bottom.", "At a charge of +1, it has 1 O at 0.97 Å. At a charge of −1, it has 4 Sr at 2.10 to 2.56 Å and 2 O at 2.49 Å."]}, "run_times": {"this_property": ["Our DFT code, r²SCAN DFPT permittivity and Born charges with their ground state (24 atoms, 30 k-points, further k-points of its own for the field's response): 26 s on 16 vCPUs (AMD EPYC).", "Our DFT code, RPA@r²SCAN dielectric matrix at one q-point with its ground state (24 atoms, 4 k-points, 1,461 empty bands, 150 eV screening cutoff): 70 s on 16 vCPUs (AMD EPYC).", "Our DFT code, DD-RSH-CAM single point (24 atoms, 24 k-points): 92 s on 16 vCPUs (AMD EPYC).", "Our DFT code, r²SCAN single point (24 atoms, 30 k-points): 18 s on 4 vCPUs (AMD EPYC).", "Our DFT code, HSE06 single point (24 atoms, 24 k-points): 64 s on 16 vCPUs (AMD EPYC).", "Our DFT code, r²SCAN single point with band energies (24 atoms, 72 k-points, bands at 4 k-points): 26 s on 4 vCPUs (AMD EPYC).", "Our DFT code, r²SCAN DFPT Γ-point phonons, permittivity and Born charges with their ground state (24 atoms, 30 k-points, further k-points of its own for the field's response): 78 s on 16 vCPUs (AMD EPYC).", "pydefect, finite-size charge corrections, 19 runs: 2 to 7 s each on 4 vCPUs, summing to 62 s.", "Its runs, timed or not, include those on the perfect crystal, and the semilocal search for the defect's structures."]}}